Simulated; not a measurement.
{"formula": "Ce2Ni3ZnSi4", "space_group": "P-4m2", "property": "electric field gradients and quadrupole couplings", "method": {"name": "r²SCAN", "program": "our DFT code", "known_error": "In our tests on 74 crystals, none a known magnet or with a U, 83 quadrupole couplings lay typically 10% from the measured ones, but small ones can be far off, and in four salts with nearly degenerate d orbitals Fe's Mössbauer splittings were mostly 1.6 to 3 times too large."}, "notes": ["The gradients are for atoms at rest. Vzz is the tensor's principal value of largest size. A coupling is the size of eQVzz/h, for the isotope's tabulated quadrupole moment Q (Stone, IAEA, INDC(NDS)-0833, 2021). A site's number counts its element's sites in the structure's order.", "Spin–orbit coupling is left out, which can move the gradients at and beside Ce. In our tests it moved some heavy elements' by next to nothing, and Bi's in Bi₂Se₃ by over half.", "The gradients are those of the magnetic state, whose order, uneven filling of the orbitals or slight distortion can give a site a gradient or an asymmetry that the structure's symmetry forbids. Where it makes a site's atoms differ, the largest is given. An NQR line leaves out the hyperfine field of that order, which would split it.", "The remaining notes are on the crystal's structure and ground state.", "r²SCAN leaves the 4f electron of trivalent Ce at the Fermi level, which can make an insulator a metal. A partly filled 4f shell has several states in r²SCAN, and a calculation can end in one that is up to 0.1 eV per atom above the lowest."], "caution": "Some of these results are doubtful; see the notes after them.", "values": {"sites": {"Ce": {"Vzz_1e21_V_per_m2": null}, "Ni1": {"Vzz_1e21_V_per_m2": -0.93, "asymmetry": 0.05, "isotope": "61Ni", "quadrupole_coupling_size_MHz": 3.64, "highest_NQR_line_MHz": 1.82}, "Ni2": {"Vzz_1e21_V_per_m2": -0.69, "asymmetry": 0.63, "isotope": "61Ni", "quadrupole_coupling_size_MHz": 2.69, "highest_NQR_line_MHz": 1.43}, "Zn": {"Vzz_1e21_V_per_m2": -2.32, "asymmetry": 0.01, "Vzz_axis": "along c", "isotope": "67Zn", "quadrupole_coupling_size_MHz": 6.86, "highest_NQR_line_MHz": 2.06}, "Si1": {"Vzz_1e21_V_per_m2": -3.69, "asymmetry": 0.0}, "Si2": {"Vzz_1e21_V_per_m2": -3.9, "asymmetry": 0.0}, "Si3": {"Vzz_1e21_V_per_m2": -0.84, "asymmetry": 0.68}}}, "structure": {"cell": {"a": 4.045, "c": 9.626}, "sites": [["Ce", "2g", 0, 0.5, 0.2564], ["Ni", "1a", 0, 0, 0], ["Ni", "2g", 0, 0.5, 0.6188], ["Zn", "1b", 0.5, 0.5, 0], ["Si", "1c", 0.5, 0.5, 0.5], ["Si", "1d", 0, 0, 0.5], ["Si", "2g", 0, 0.5, 0.8605]], "relaxed_in": "r²SCAN", "starting_structure": "a calculated one from the Alexandria database"}, "ground_state": {"method": "r²SCAN", "program": "our DFT code", "energy_above_hull_meV_per_atom": 0, "magnetic_order": "antiferromagnetic"}, "notes_on_the_results": {"notes": ["In 10²¹ V/m², Vzz comes out as +6.28 (asymmetry 0.12) at Ce. That isn't given as a value, since the f shell may be partly filled, and this calculation can't be relied on for which of its orbitals are filled.", "The gradient at Ni1 and Ni2 is less sure than the known error says. In our repeats of gradients over 0.3 × 10²¹ V/m² that passed our other checks, our DFT code's and VASP's sizes differed by over a quarter at 17 of 48 sites of Ni and 12 of 44 of Ir, against 4% of all others.", "At Ni1, Ni2, Si1, Si2 and Si3, a coarser mesh of k-points may change the gradient by up to a quarter, or by 0.04 × 10²¹ V/m² where it is small.", "The remaining notes are on the crystal's structure and ground state.", "Only some starts reach its moments, and DFT often gives such a metal moments that the real one lacks, so this one's may not be real."]}, "run_times": {"this_property": ["Our DFT code, r²SCAN single point with electric field gradients, 2 runs (20 atoms, spin-polarised): 9.1 min (294 k-points) and 15 min (630 k-points) on 16 vCPUs (Intel Xeon)."]}}